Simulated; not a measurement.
{"formula": "YGa2BO6", "space_group": "C2/c", "property": "elastic stiffness", "method": {"name": "r²SCAN, from the stresses under small strains with the atoms relaxed, at 0 K", "program": "dft", "known_error": "In our tests of r²SCAN on semiconductors and insulators without moments, the bulk modulus was typically 6% from the measured one (167 crystals), and the shear modulus 4%, mostly too high (57)."}, "notes": ["The remaining notes are on the crystal's structure and ground state.", "The gap in r²SCAN is typically 20 to 30% too narrow, by our tests."], "caution": "Some of these results are doubtful; see the notes after them.", "values": {"bulk_modulus_GPa": null, "shear_modulus_GPa": null, "young_modulus_GPa": null, "poisson_ratio": null, "elastically_stable": null, "elastic_constants_GPa": null, "density_g_per_cm3": 4.87}, "structure": {"cell": {"a": 10.333, "b": 8.498, "c": 5.88, "beta": 117.74}, "sites": [["Y", "4e", 0, 0.1737, 0.25], ["Ga", "8f", 0.1984, 0.433, 0.1473], ["B", "4e", 0, 0.8221, 0.25], ["O", "8f", 0.0859, 0.2636, 0.9843], ["O", "8f", 0.0994, 0.0755, 0.6931], ["O", "8f", 0.1631, 0.4021, 0.4277]], "relaxed_in": "r²SCAN", "starting_structure": "a calculated one from the Alexandria database"}, "ground_state": {"method": "r²SCAN", "program": "dft", "energy_above_hull_meV_per_atom": 83, "magnetic_order": "none"}, "notes_on_the_results": {"notes": ["A strain of about 1% moves atoms by up to 0.30 Å, and that cell ends about 5 meV per atom below the relaxed crystal. So the crystal is unstable, or only a small barrier keeps it from a lower structure, and there are no reliable elastic constants. Atoms of the site O3, counting that element's sites in the structure's order, move furthest, one of them roughly along [101], under the strain ε₅ = −1.5%, ε₆ = +1.5% (x along a and y in the plane of a and b).", "A linear fit to the stresses all the same gives, in GPa, C₁₁ = 184, C₁₂ = 87.7, C₁₃ = 68.8, C₂₂ = 182, C₂₃ = 120, C₃₃ = 253, C₄₄ = 86.0, C₅₅ = 71.3, C₆₆ = −52.5, C₁₅ = −0.1, C₂₅ = 7.1, C₃₅ = −4.6, C₄₆ = 59.3 (atoms relaxed under strains of about 1%, x along a and y in the plane of a and b). By those the crystal would be mechanically unstable, but such a fit can't show that it is. These numbers may be far off, and don't count as results.", "That fit includes the lower structure's stress, so its numbers aren't this crystal's."]}, "run_times": {"this_property": ["r²SCAN relaxation in a fixed cell for the elastic constants, 8 runs (20 atoms, 80 k-points): from 13 s (5 steps) to 32 s (8 steps) on 16 vCPUs (AMD EPYC), summing to 2.9 min."]}}